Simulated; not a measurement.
{"formula": "Cu7Ag", "space_group": "C2/m", "property": "plasma frequency and Fermi velocity", "method": {"name": "r²SCAN", "program": "The DFT code and BoltzTraP2 26.3.1", "known_error": "In our tests on 28 metals, its plasma frequencies missed the measured ones by 13% in the median and were mostly too high, most of all in the magnets Fe and FeSn, at 1.7 and 2.6 times the measured."}, "notes": ["BoltzTraP2 interpolated the bands from 14732 irreducible k-points. The sums over the Fermi surface are at 300 K, without spin–orbit coupling. The plasma frequency is Drude's, unscreened. All electrons are taken to have one mean free path λ, which isn't calculated. Correlations that make electrons heavier are left out."], "values": {"plasma_frequency_eV": 8.46, "rms_fermi_velocity_1e5_m_per_s": 10.9, "resistivity_times_mean_free_path_1e-16_ohm_m2": 7.67, "lowest_plasma_frequency_eV": 8.04, "highest_plasma_frequency_eV": 8.75, "resistivity_times_mean_free_path_along_best_axis_1e-16_ohm_m2": 7.24, "resistivity_times_mean_free_path_along_worst_axis_1e-16_ohm_m2": 8.16}, "structure": {"cell": {"a": 8.546, "b": 2.62, "c": 8.907, "beta": 101.45}, "sites": [["Cu", "2a", 0, 0, 0], ["Cu", "4i", 0.2406, 0, 0.3613], ["Cu", "4i", 0.2537, 0, 0.8799], ["Cu", "4i", 0.4933, 0, 0.2355], ["Ag", "2c", 0, 0, 0.5]], "relaxed_in": "r²SCAN", "starting_structure": "a calculated one from the Open Quantum Materials Database"}, "ground_state": {"method": "r²SCAN", "program": "dft", "energy_above_hull_meV_per_atom": 57, "magnetic_order": "none"}, "notes_on_the_results": {"notes": ["The plasma frequency is 8.75 eV along a, 8.57 normal to the ab plane and 8.04 along b, with a root mean square of 8.46. On their own k-mesh, these sums have 0.28 states per eV and atom at the Fermi level.", "The resistivity times λ is 7.24 × 10⁻¹⁶ Ω m² along a, 7.66 normal to the ab plane and 8.16 along b, with a harmonic mean of 7.67.", "The remaining notes are on the crystal's structure and ground state.", "Another structure of this formula, one from OQMD in space group Pmmm, lies 7 meV per atom below the crystal."]}, "run_times": {"this_property": ["r²SCAN single point with band energies, 30 runs (8 atoms, 540 k-points): from 9 s (bands at 320 k-points) to 28 s (bands at 871 k-points) on 16 vCPUs (AMD EPYC), summing to 10 min.", "BoltzTraP2, band interpolation and Boltzmann transport, 3 runs (8 atoms): from 14 s (8 bands, 239 irreducible k-points) to 25 s (7 bands, 1,675 irreducible k-points) on 4 vCPUs (AMD EPYC), summing to 54 s.", "BoltzTraP2, band interpolation and Boltzmann transport, 2 runs (8 atoms, 8 bands): 70 s (5,226 irreducible k-points) and 12 min (14,732 irreducible k-points) on 32 vCPUs.", "Together these used 9.8 vCPU-hours."]}}